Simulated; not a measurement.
{"fragment": "CH3OH", "formula": "CH4O", "covered_by": "CO*, 12 in the cell, or 8.9 a nm²", "face": "Ru(10-15)", "about": "Part of a network of reactions for the thermal atomic layer deposition of Ru on itself. The slab was cut from the crystal at rev-vdW-DF2's lattice (a = 2.711, c = 4.276 Å), and is 7.2 Å thick, with its lowest 50% of atoms held. It has narrow (0001) terraces, between steps of both close-packed sorts. In rev-vdW-DF2's tests of this slab with Cl, CO and an adatom, a finer k-mesh than the energies' moved an energy of adsorption by up to 0.01 eV (0.6%), a wider cell (where the site was the same) by 0.01 eV (0.6%), and more held layers by 0.13 eV (7.0%), where the percentages are of those energies' mean size.", "method": "Plane-wave PAW DFT in our DFT code. rev-vdW-DF2 made the structures and vibrations, from starts that learned potentials proposed, and r²SCAN+rVV10, optB88-vdW and RPBE are single points on those structures. optB88-vdW is close kin to rev-vdW-DF2, so their agreement shows little. RPBE has no dispersion, so it binds large fragments too weakly, to the slab and to each other. A star marks what is adsorbed. Energies are electronic, with no zero-point energy unless they say so. PET-MAD ran with D3 dispersion. The slab is Ru80, with its lowest 40 atoms held, in a cell of 1.35 nm² by 25 Å, with a dipole correction. Its k-mesh is 2×2 shifted for structures and 3×3 for energies, which are extrapolated from a Gaussian smearing of 0.2 eV. Each energy had a search for lower electronic states. rev-vdW-DF2's also tested for a magnet, and the other methods have spin only where it found one. In a bond or a structure the slab's atoms are marked (s) and the layer's (l), and z is from the slab's highest atom under the layer alone. Atoms count as bonded within 1.22 times the sum of their covalent radii plus 0.1 Å, and hollows of different stacking aren't told apart. Wavenumbers are with the slab held still, so by the reduced mass the stretch of a bond to one of its atoms is too low, by up to about half where that atom is much the lighter. The layer is held still too, so the stretch of a heavy atom's bond to one of its light atoms can be several times too low. The layer's copies are spectators, and whatever the equation names is added to them. Every structure has that same count, which stay whole on the slab but are arranged anew, and its energy is taken against the layer alone, as its own search arranged it, which needn't be the lowest way. What is added can squeeze the spectators into the rest of a small cell, which can cost more than on a wide face at this coverage. Only a metal atom that is added, bare or in a complex, may bond to spectators, and not if one of its ligands is their like. Any other bond to one counts as another species, and so as another step. Whether such a layer would form, or last at a process's temperature, isn't tested here.", "the_layer_alone_in_rev-vdW-DF2": {"copies_by_their_bonds": {"C to 2 Ru": 8, "C to 1 Ru": 4}}, "known_errors": ["Against 9 binding energies of H, O and small molecules on Ru, Rh and Ir, derived from measurements, the mean absolute error was 0.33 eV (29% of the mean size) in rev-vdW-DF2, 0.49 (43%) in r²SCAN+rVV10, 0.33 (29%) in optB88-vdW and 0.29 (25%) in RPBE. In rev-vdW-DF2, all of them were too strong. RPBE's error is mostly that of NH₃ and two alkanes, which it binds too weakly or not at all. In rev-vdW-DF2, 7 differences between them of over 0.2 eV (0.61 on average) were 25% off, and 100% had the right sign. So rev-vdW-DF2 missed our pass mark (0.2 eV and 25%, with differences under 50% off and 85% right in sign). Trends between faces are barely tested. No measured case had a halogen, a precursor or a large ligand, or was on Mo or a compound.", "That check is of clean faces. Among spectators only two values were checked, water's binding among O on Ru and CO's barrier to burning among O on Rh (with 0.44 of a layer, against the measured 0.5), and the mean absolute error was 0.18 eV (20% of the mean size) in rev-vdW-DF2, 0.33 (37%) in r²SCAN+rVV10, 0.18 (21%) in optB88-vdW and 0.27 (30%) in RPBE. These are too few for a pass.", "A lower arrangement may exist. A fragment that is no step's reactant has seldom had such a start.", "Of 161 random states and tops on covered faces, a search twice as long from another seed found one lower by over 0.1 eV for 29 (18%), by 1.12 eV at most, and only a higher one for 25. It found one for 1 of the 2 that had none.", "In 14 random cases with no spin in the narrower cells, VASP's r²SCAN+rVV10 gave the saddles' heights over their two ends within 0.008 eV of this program's on average (1.0% of their mean size), and 0.04 eV at worst."], "search": "The learned potential PET-MAD relaxed 64 starts, and then 32 changes to the lowest. Another learned potential relaxed the lowest again. DFT relaxed 5 of the proposed structures.", "reaction": "CH3OH(g) → CH3OH*", "its_energy_eV": {"covered": {"rev-vdW-DF2": -0.96, "r²SCAN+rVV10": -1.23, "optB88-vdW": -0.95, "RPBE": 0.27, "range": "1.50 eV, 176% of their mean size (0.28 eV without RPBE)", "signs": "differ, but only by RPBE's"}, "clean": {"rev-vdW-DF2": -1.02, "r²SCAN+rVV10": -1.19, "optB88-vdW": -1.04, "RPBE": -0.41}}, "rise_from_the_clean_face_eV": {"rev-vdW-DF2": 0.06, "r²SCAN+rVV10": -0.03, "optB88-vdW": 0.09, "RPBE": 0.68, "range": "0.71 eV, 330% of their mean size (0.12 eV without RPBE)", "signs": "too near zero to tell"}, "in_rev-vdW-DF2": {"bonded": "O to 2 Ru", "bonded_on_the_clean_face": "O to 1 Ru", "bonds_to_the_slab_Å": {"O5–Ru(s)": [2.28, 2.3]}, "own_bonds_Å": {"C1–H2": 1.1, "C1–H3": 1.1, "C1–H4": 1.09, "C1–O5": 1.47, "O5–H6": 0.99}, "bader_charge_e": 0.16, "bader_charges_e": {"C1": 0.4, "H2": 0.07, "H3": 0.07, "H4": 0.06, "O5": -1.08, "H6": 0.62}, "work_function_eV": {"the_layer_alone": 6.73, "with_it": 6.11}, "wavenumbers_cm-1": "104 162 187 201 276 325 756 911 1057 1134 1258 1409 1429 1448 2976 3076 3081 3295", "to_the_nearest_spectators_Å": ["H6–O(l) 1.80", "H4–O(l) 2.71", "O5–C(l) 2.95"], "structure_Å": "C1 0.00 0.00 2.79; H2 -0.32 0.85 3.40; H3 0.04 -0.93 3.37; H4 0.97 0.20 2.31; O5 -0.97 -0.17 1.70; H6 -1.90 -0.28 2.04; Ru(s) -1.14 1.15 -0.15; Ru(s) -0.88 -1.53 -0.16; O(l) -3.51 -0.47 1.25; O(l) 3.30 1.58 2.38; C(l) -1.77 2.66 1.43"}, "run_times": ["a search for a fragment's layers with the learned potential PET-MAD (136 atoms): 5,752 s on 16 vCPUs (AMD EPYC).", "anneals by molecular dynamics, and relaxations with a learned potential, and not DFT (104 atoms): 30 s on one shared H100.", "relaxations with a learned potential, and not DFT, 2 runs (104 to 110 atoms): 3 to 5 s each on one shared H100.", "rev-vdW-DF2 relaxation of a slab in our DFT code, 10 runs (104 to 110 atoms): 278 to 638 s each on 16 vCPUs (AMD EPYC, Intel Xeon).", "rev-vdW-DF2 single point on a slab in our DFT code, with a search for lower electronic states, 4 runs (104 to 110 atoms): 109 to 1,019 s each on 16 vCPUs (AMD EPYC, Intel Xeon).", "a search for a fragment's poses with the learned potential PET-MAD (86 atoms): 232 s on 16 vCPUs (AMD EPYC).", "a search for a fragment's poses among spectators with the learned potential PET-MAD (110 atoms): 612 s on 16 vCPUs (Intel Xeon).", "r²SCAN+rVV10 single point on a slab in our DFT code, with a search for lower electronic states, 2 runs (104 to 110 atoms): 283 to 351 s each on 16 vCPUs (AMD EPYC).", "optB88-vdW single point on a slab in our DFT code, with a search for lower electronic states, 2 runs (104 to 110 atoms): 145 to 242 s each on 16 vCPUs (AMD EPYC, Intel Xeon).", "RPBE single point on a slab in our DFT code, with a search for lower electronic states, 2 runs (104 to 110 atoms): 69 to 174 s each on 16 vCPUs (AMD EPYC, Intel Xeon).", "rev-vdW-DF2 force constants of an adsorbate by finite differences in our DFT code (110 atoms): 1,104 s on 16 vCPUs (AMD EPYC)."]}